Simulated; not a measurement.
{"formula": "MnTe2", "space_group": "Pnnm", "property": "plasma frequency and Fermi velocity", "method": {"name": "r²SCAN", "program": "The DFT code and BoltzTraP2 26.3.1", "known_error": "In our tests on 28 metals, its plasma frequencies missed the measured ones by 13% in the median and were mostly too high, most of all in the magnets Fe and FeSn, at 1.7 and 2.6 times the measured."}, "notes": ["BoltzTraP2 interpolated the bands from 888 irreducible k-points. The sums over the Fermi surface are at 300 K, without spin–orbit coupling. The plasma frequency is Drude's, unscreened. All electrons are taken to have one mean free path λ, which isn't calculated. Correlations that make electrons heavier are left out.", "These are the figures of the magnetic order that is given, and can change much with that order.", "The remaining notes are on the crystal's structure and ground state.", "r²SCAN can give a metal moments that are too large, or that the real one lacks, and can choose the wrong order.", "r²SCAN's large moments on Mn made several metals' volumes over 5% too large in our tests."], "caution": "Some of these results are doubtful; see the notes after them.", "values": {"plasma_frequency_eV": 1.33, "rms_fermi_velocity_1e5_m_per_s": 3.58, "resistivity_times_mean_free_path_1e-16_ohm_m2": 112, "lowest_plasma_frequency_eV": 0.9, "highest_plasma_frequency_eV": 1.52, "resistivity_times_mean_free_path_along_best_axis_1e-16_ohm_m2": 90.2, "resistivity_times_mean_free_path_along_worst_axis_1e-16_ohm_m2": 204}, "structure": {"cell": {"a": 5.734, "b": 6.958, "c": 4.287}, "sites": [["Mn", "2a", 0, 0, 0], ["Te", "4g", 0.1937, 0.3785, 0]], "relaxed_in": "r²SCAN", "starting_structure": "a calculated one from the Materials Cloud three-dimensional crystals database, as copied in the data set Massive Atomic Diversity"}, "ground_state": {"method": "r²SCAN", "program": "dft", "energy_above_hull_meV_per_atom": 26, "magnetic_order": "antiferromagnetic"}, "notes_on_the_results": {"notes": ["The plasma frequency is 1.52 eV along c, 1.48 along a and 0.90 along b, with a root mean square of 1.33.", "The resistivity times λ is 90.2 × 10⁻¹⁶ Ω m² along c, 92.0 along a and 204 along b, with a harmonic mean of 112.", "In this method it has few carriers, whose number rests on a slight overlap of the bands, so these figures are only rough.", "The remaining notes are on the crystal's structure and ground state.", "The crystal lies 26 meV per atom above another structure of this formula, a measured one (COD 1011352) in space group Pa-3."]}, "run_times": {"this_property": ["r²SCAN single point with band energies, 5 runs (6 atoms, 480 k-points, spin-polarised): from 32 s (bands at 320 k-points) to 61 s (bands at 342 k-points) on 16 vCPUs (AMD EPYC), summing to 4.1 min.", "BoltzTraP2, band interpolation and Boltzmann transport, 3 runs (6 atoms, 6 bands): from 2 s (124 irreducible k-points) to 3 s (888 irreducible k-points) on 4 vCPUs (AMD EPYC), summing to 7 s.", "Together these used 66 vCPU-minutes."]}}